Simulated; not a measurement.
{"material": "amorphous SiO₂/largely crystalline HfO₂ with an oxide layer of 75% Tc and 25% Te", "family": "dipole layers between amorphous silica and largely crystalline hafnia", "design": {"dopant": "Te", "codopant": "Tc", "share": 75}, "added_cations_1e14_per_cm2": {"Tc": 5.44, "Te": 1.81}, "method": "Learned potentials made this structure. NEP89 quenched the two films, and PET-MAD relaxed them, and then, with every mass set to 25 u, melted the middle of the stack at 5000 K, held it at 3200 K for 4.5 ps, cooled it to 1400 K in 9 ps and then to 100 K, and relaxed it. r²SCAN at 500 eV (PAW, Γ point, dipole correction) then relaxed it for up to 12 steps, towards 0.12 eV/Å. Atoms tagged 0 stayed where the potentials put them, and those tagged 2 moved as one body. The undoped stacks' and crystalline oxides' values were calculated beforehand in the DFT code, with the same PAW files. A threshold shift is the vacuum step of a blank, which is the same stack with a layer of HfO₂, less this stack's. In trials with Tc alone, no chain of bonds joined the silica to the hafnia in 8 of 11 cells. The shift of such a cell is that of two separate faces with the oxide between them, and not of a bonded gate stack.", "check_against_measurements": "This method missed its check: for six elements, differences between mean shifts were 0.32 V off, where 0.25 was allowed and predicting no change gives 0.44. That supports a large change's direction, and not its size. The other quantities are unchecked. No measured shift was compared for Tc. No measured shift was compared for Te.", "limits": "There is no silicon channel, gate metal or fixed charge, and the layer was put at the interface by hand. The potentials have no explicit long-range electrostatics. PET-MAD's energies favour large dipoles more than r²SCAN's do, so it probably exaggerates differences between layers. The slab's free faces can set its gap. The melt's height is fixed by an assumed volume for each oxide, which the added thickness mostly repeats.", "note": "This is one small glass. Its step scatters from glass to glass by 0.6 to 1.2 V, depending on the layer, so only the mean of many is a prediction. A state's shares are as the DFT code divides it among the atoms, and another division would give other shares.", "zero_of_the_shifts": "The blank only adds HfO₂ to HfO₂, which should shift nothing, yet its vacuum step lies 0.26 ± 0.05 V from that of the stack with no layer, for an unknown cause. So the zero of these shifts is unsure by about that much, and those from the blank were mostly more negative than the measured ones.", "r2SCAN": {"vacuum_step_hafnia_less_silica_eV": -1.013, "slab_gap_eV": 0.702, "highest_filled_state_shares": {"O": 0.75, "Si": 0.03, "Hf": 0.01, "Te": 0.21, "Tc": 0.01}, "lowest_empty_state_shares": {"O": 0.46, "Si": 0.0, "Hf": 0.04, "Te": 0.0, "Tc": 0.5}, "threshold_shift_V": -0.531, "largest_force_left_eV_per_angstrom": 1.684, "dopants": {"Tc": {"effective_coordination_number": 4.2, "oxygen_bond_angstrom": 1.746, "share_of_its_oxygens_on_Si": 0.15, "share_of_its_oxygens_on_Hf": 0.52}, "Te": {"effective_coordination_number": 3.31, "oxygen_bond_angstrom": 1.914, "share_of_its_oxygens_on_Si": 0.43, "share_of_its_oxygens_on_Hf": 0.57}}, "Si_O_Si_bridges": 43, "oxygens_on_one_Si": 11, "O_O_bonds": 0}, "structure_from_the_learned_potentials": {"cell_angstrom": [10.5, 10.5, 32.0], "elements": "O Si Si Si O O O Si O O O O O O O Si O O Si Si O O Si O O Si O O Si O Si O Si O Si O O O Si O O O O O Si Si O O O Si O O O O Si O O Si O O O O O Si O Si O Si Si Si O O O O O Hf O Hf O O Hf Hf Hf Hf Hf O O O Hf O O O O Hf O Hf O O O O O O O O O O O O O Hf O Hf Hf O Hf Hf O O O O Hf Hf O O O Hf O O Hf O Hf Hf Hf O O O Hf O O O O Hf O O O Te Tc O O O O Tc Tc O O O O O Tc O O O O O O O O Tc O O O O O Te O Tc O", "tags": "111010100110101011000100100011101000011111101111011010101000010100111010111121111111212121222221221212221222122122211111211122211122221122122121111111111111111111111111111111111", "positions_angstrom": [[10.239, 10.462, 17.18], [6.271, 10.058, 10.271], [1.089, 6.557, 12.137], [6.634, 8.382, 7.58], [5.663, 3.003, 10.783], [3.826, 2.789, 8.895], [7.643, 10.451, 11.032], [9.465, 2.589, 8.348], [0.504, 2.255, 7.884], [7.932, 2.649, 13.017], [0.518, 7.608, 13.184], [0.215, 10.23, 7.841], [5.223, 9.759, 11.536], [9.564, 5.928, 6.16], [5.56, 0.786, 9.502], [0.152, 10.073, 6.206], [0.992, 2.957, 11.648], [0.93, 9.78, 14.458], [8.408, 1.641, 5.911], [4.251, 2.934, 7.355], [5.741, 6.997, 7.582], [3.669, 1.365, 11.21], [5.97, 5.375, 7.503], [7.142, 5.053, 6.439], [7.98, 6.563, 10.13], [5.689, 0.572, 6.173], [8.088, 7.968, 7.037], [10.138, 7.206, 8.471], [0.164, 1.807, 10.912], [2.601, 6.933, 11.525], [6.748, 5.477, 10.405], [8.391, 1.663, 7.546], [3.909, 5.981, 11.695], [6.766, 9.087, 9.022], [2.854, 0.858, 6.219], [1.548, 0.157, 5.546], [4.211, 0.313, 5.503], [1.222, 0.929, 10.04], [9.5, 7.211, 9.994], [7.194, 4.527, 11.636], [5.27, 6.189, 10.83], [4.368, 6.311, 13.298], [3.351, 4.45, 11.632], [4.683, 4.481, 7.056], [0.116, 5.295, 17.834], [4.55, 0.564, 12.362], [9.071, 2.361, 18.175], [9.473, 2.394, 9.954], [3.076, 2.492, 6.294], [6.439, 3.058, 12.233], [0.053, 6.378, 10.9], [6.43, 4.784, 8.938], [9.527, 8.755, 10.522], [9.149, 4.119, 7.951], [10.246, 8.758, 14.042], [2.651, 0.53, 7.829], [7.363, 1.01, 15.281], [9.586, 7.378, 6.937], [9.504, 0.503, 5.512], [8.792, 3.213, 5.512], [6.974, 1.133, 5.322], [4.975, 5.371, 15.892], [6.045, 9.573, 6.667], [4.63, 2.0, 10.063], [5.433, 1.809, 7.209], [8.686, 4.574, 6.457], [9.995, 0.683, 11.843], [9.038, 9.88, 11.593], [2.083, 3.828, 12.514], [1.196, 0.878, 8.463], [5.761, 1.567, 12.773], [10.424, 8.464, 6.04], [3.481, 9.683, 17.435], [2.649, 2.977, 13.735], [1.262, 2.634, 22.911], [8.554, 6.572, 21.367], [10.214, 1.224, 24.863], [3.464, 3.772, 22.467], [3.313, 7.067, 18.19], [8.436, 2.665, 23.033], [1.293, 1.375, 21.208], [10.049, 3.909, 22.649], [10.468, 8.942, 22.533], [6.503, 8.95, 22.421], [6.714, 5.004, 26.251], [4.745, 1.505, 19.137], [4.965, 8.956, 26.616], [5.173, 2.486, 22.962], [4.965, 7.588, 25.145], [10.229, 7.709, 21.033], [3.209, 3.753, 24.665], [6.713, 6.471, 24.857], [10.217, 3.753, 24.668], [10.213, 5.002, 26.254], [3.212, 1.224, 24.86], [8.004, 3.672, 19.108], [4.961, 3.706, 26.616], [1.466, 8.952, 26.617], [7.477, 0.306, 22.437], [10.213, 6.472, 24.861], [10.036, 0.431, 22.171], [1.466, 3.705, 26.628], [1.463, 0.895, 26.678], [8.463, 0.898, 26.677], [4.958, 5.025, 22.758], [8.46, 6.15, 26.675], [6.721, 3.751, 24.668], [4.965, 0.896, 26.67], [4.75, 10.213, 22.429], [4.964, 2.337, 25.144], [6.721, 9.0, 24.662], [9.999, 8.545, 17.251], [1.463, 7.587, 25.142], [1.462, 6.149, 26.675], [8.464, 7.589, 25.143], [5.137, 1.3, 21.193], [6.153, 10.029, 20.378], [7.447, 4.932, 20.706], [7.083, 2.344, 20.834], [1.529, 7.865, 23.129], [10.214, 10.249, 26.248], [3.27, 8.765, 22.38], [3.213, 1.856, 21.455], [8.628, 0.293, 19.92], [3.215, 6.473, 24.861], [6.716, 10.252, 26.247], [10.216, 9.001, 24.661], [4.975, 7.76, 22.983], [6.667, 4.065, 22.448], [1.569, 5.126, 22.642], [1.463, 2.34, 25.152], [8.466, 2.341, 25.15], [3.213, 10.248, 26.247], [8.469, 3.707, 26.626], [7.095, 7.847, 20.814], [9.802, 2.603, 20.957], [3.212, 5.001, 26.252], [6.717, 1.223, 24.857], [6.835, 10.387, 17.85], [4.965, 6.149, 26.678], [8.467, 8.955, 26.618], [0.405, 1.82, 17.476], [3.213, 9.0, 24.66], [1.109, 5.785, 19.145], [6.995, 6.33, 14.317], [1.811, 1.068, 14.152], [5.573, 5.467, 14.34], [6.231, 3.729, 18.201], [9.488, 8.322, 15.381], [9.123, 5.178, 18.496], [0.713, 3.905, 17.34], [2.934, 8.646, 18.628], [8.557, 1.196, 21.327], [8.414, 8.344, 18.53], [1.19, 8.712, 18.62], [1.261, 1.486, 19.251], [7.499, 3.725, 15.596], [10.201, 5.215, 21.076], [1.522, 5.726, 20.881], [0.221, 6.643, 16.999], [2.653, 7.006, 21.086], [9.816, 2.231, 15.241], [3.548, 0.201, 13.604], [1.252, 5.158, 12.934], [9.02, 9.254, 13.069], [1.716, 10.019, 21.874], [8.412, 5.269, 22.956], [6.844, 9.134, 18.942], [8.465, 8.039, 22.963], [1.932, 1.421, 15.971], [2.508, 4.28, 20.573], [5.662, 8.098, 18.38], [3.577, 9.133, 20.215], [4.504, 3.334, 18.835], [5.63, 3.892, 13.532], [8.165, 2.389, 14.795], [4.917, 3.609, 20.689]]}, "structure_after_r2SCAN": {"cell_angstrom": [10.5, 10.5, 32.0], "elements": "O Si Si Si O O O Si O O O O O O O Si O O Si Si O O Si O O Si O O Si O Si O Si O Si O O O Si O O O O O Si Si O O O Si O O O O Si O O Si O O O O O Si O Si O Si Si Si O O O O O Hf O Hf O O Hf Hf Hf Hf Hf O O O Hf O O O O Hf O Hf O O O O O O O O O O O O O Hf O Hf Hf O Hf Hf O O O O Hf Hf O O O Hf O O Hf O Hf Hf Hf O O O Hf O O O O Hf O O O Te Tc O O O O Tc Tc O O O O O Tc O O O O O O O O Tc O O O O O Te O Tc O", "tags": "111010100110101011000100100011101000011111101111011010101000010100111010111121111111212121222221221212221222122122211111211122211122221122122121111111111111111111111111111111111", "positions_angstrom": [[10.64, 10.003, 17.083], [6.352, 10.072, 10.252], [1.173, 6.446, 11.966], [6.634, 8.382, 7.58], [5.653, 3.089, 10.842], [3.826, 2.789, 8.895], [7.718, 10.372, 11.061], [9.465, 2.589, 8.348], [0.504, 2.255, 7.884], [8.043, 2.712, 13.177], [0.699, 7.643, 12.88], [0.215, 10.23, 7.841], [5.289, 9.718, 11.474], [9.564, 5.928, 6.16], [5.701, 0.878, 9.552], [0.152, 10.073, 6.206], [0.972, 2.918, 11.67], [1.113, 9.592, 14.426], [8.408, 1.641, 5.911], [4.251, 2.934, 7.355], [5.741, 6.997, 7.582], [3.759, 1.346, 11.211], [5.97, 5.375, 7.503], [7.142, 5.053, 6.439], [8.011, 6.519, 10.128], [5.689, 0.572, 6.173], [8.088, 7.968, 7.037], [10.138, 7.206, 8.471], [0.163, 1.769, 10.916], [2.668, 6.776, 11.312], [6.822, 5.407, 10.401], [8.391, 1.663, 7.546], [3.94, 5.835, 11.616], [6.766, 9.087, 9.022], [2.854, 0.858, 6.219], [1.548, 0.157, 5.546], [4.211, 0.313, 5.503], [1.241, 0.929, 10.039], [9.532, 7.141, 9.988], [7.35, 4.444, 11.61], [5.36, 6.078, 10.891], [4.3, 6.205, 13.252], [3.388, 4.31, 11.618], [4.683, 4.481, 7.056], [0.634, 4.83, 17.494], [4.688, 0.525, 12.303], [9.498, 1.898, 18.056], [9.475, 2.36, 9.955], [3.076, 2.492, 6.294], [6.555, 3.035, 12.236], [0.088, 6.212, 10.794], [6.43, 4.784, 8.938], [9.583, 8.656, 10.582], [9.149, 4.119, 7.951], [10.431, 8.605, 13.924], [2.651, 0.53, 7.829], [7.345, 1.029, 15.303], [9.586, 7.378, 6.937], [9.504, 0.503, 5.512], [8.792, 3.213, 5.512], [6.974, 1.133, 5.322], [5.237, 5.448, 15.812], [6.045, 9.573, 6.667], [4.686, 2.05, 10.071], [5.433, 1.809, 7.209], [8.686, 4.574, 6.457], [10.028, 0.629, 11.847], [9.105, 9.801, 11.63], [2.101, 3.743, 12.517], [1.196, 0.878, 8.463], [5.933, 1.514, 12.69], [10.424, 8.464, 6.04], [4.535, 8.604, 17.008], [2.659, 2.877, 13.728], [1.981, 1.738, 22.498], [9.228, 5.502, 20.87], [10.893, 0.215, 24.471], [4.154, 2.685, 22.085], [3.884, 6.146, 17.942], [9.102, 1.64, 22.646], [1.907, 0.378, 20.86], [10.69, 2.948, 22.236], [11.116, 7.92, 22.154], [7.209, 7.884, 22.034], [7.393, 3.994, 25.86], [5.357, 0.459, 18.74], [5.644, 7.946, 26.224], [5.808, 1.461, 22.573], [5.645, 6.578, 24.754], [11.009, 6.539, 20.717], [3.889, 2.744, 24.274], [7.393, 5.462, 24.465], [10.896, 2.744, 24.277], [10.893, 3.993, 25.862], [3.891, 0.215, 24.468], [8.311, 3.361, 18.229], [5.64, 2.697, 26.224], [2.146, 7.943, 26.226], [8.259, -0.811, 22.013], [10.892, 5.463, 24.469], [10.676, -0.643, 21.659], [2.145, 2.696, 26.236], [2.142, -0.114, 26.286], [9.143, -0.111, 26.285], [5.612, 3.994, 22.356], [9.139, 5.141, 26.283], [7.4, 2.742, 24.276], [5.644, -0.113, 26.278], [5.475, 9.181, 22.046], [5.644, 1.328, 24.753], [7.4, 7.991, 24.271], [10.688, 8.071, 16.984], [2.142, 6.578, 24.751], [2.142, 5.14, 26.284], [9.144, 6.58, 24.752], [5.732, 0.227, 20.767], [6.836, 8.992, 19.951], [8.016, 3.866, 20.172], [7.593, 1.314, 20.656], [2.209, 6.92, 22.774], [10.893, 9.24, 25.857], [3.937, 7.764, 22.022], [3.842, 0.791, 21.113], [9.126, -0.399, 19.457], [3.895, 5.464, 24.469], [7.395, 9.243, 25.856], [10.895, 7.992, 24.27], [5.644, 6.736, 22.588], [7.295, 3.037, 22.043], [1.838, 4.403, 22.291], [2.142, 1.331, 24.76], [9.145, 1.332, 24.758], [3.892, 9.239, 25.856], [9.148, 2.698, 26.235], [7.765, 6.778, 20.429], [10.529, 1.525, 20.66], [3.892, 3.992, 25.86], [7.397, 0.214, 24.466], [7.321, 9.237, 17.328], [5.645, 5.14, 26.286], [9.146, 7.946, 26.227], [0.864, 1.311, 17.37], [3.892, 7.991, 24.269], [1.7, 5.063, 18.81], [7.042, 6.394, 14.05], [1.996, 0.879, 14.028], [5.651, 5.508, 14.214], [6.37, 2.895, 17.689], [9.846, 7.877, 15.231], [9.621, 4.893, 18.145], [1.021, 3.385, 16.961], [3.72, 7.788, 18.223], [9.134, 0.333, 20.961], [9.258, 7.658, 18.359], [2.018, 8.22, 18.139], [1.962, 0.846, 18.942], [8.313, 3.532, 16.047], [10.765, 4.05, 20.521], [2.071, 4.843, 20.545], [0.919, 6.163, 16.68], [3.283, 6.08, 20.768], [10.007, 1.566, 14.973], [3.746, 0.131, 13.568], [1.33, 5.127, 12.895], [9.122, 9.202, 13.128], [2.383, 8.983, 21.428], [9.023, 4.242, 22.468], [7.522, 8.113, 18.533], [9.174, 6.981, 22.545], [2.288, 1.094, 15.839], [3.052, 3.383, 20.334], [6.579, 6.806, 18.048], [4.348, 8.217, 19.814], [4.846, 2.236, 18.489], [5.793, 3.854, 13.602], [8.413, 2.228, 14.864], [5.426, 2.559, 20.276]]}, "run_times": ["melt and quench of 2 cells with the learned potential PET-MAD, 64 runs (177 atoms): 2,347 to 5,969 s each on 4 vCPUs (AMD EPYC, Intel Xeon).", "r²SCAN relaxation, 125 runs (177 atoms): 145 to 1,381 s each on 16 vCPUs (AMD EPYC, Intel Xeon).", "HSE06 single point, 3 runs (177 atoms): 746 to 1,164 s each on 16 vCPUs (AMD EPYC)."]}